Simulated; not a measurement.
{"formula": "Mg5HfIr6", "space_group": "Cmmm", "property": "electric field gradients and quadrupole couplings", "method": {"name": "r²SCAN", "program": "dft", "known_error": "These runs use's own PAW data, which differ from the ground state's."}, "notes": ["The gradients are for atoms at rest. Vzz is the tensor's principal value of largest size. A coupling is the size of eQVzz/h, for the isotope's tabulated quadrupole moment Q (Stone, IAEA, INDC(NDS)-0833, 2021). A site's number counts its element's sites in the structure's order.", "Spin–orbit coupling is left out, which can move the gradients at and beside Hf and Ir. In our tests it moved some heavy elements' by next to nothing, and Bi's in Bi₂Se₃ by over half."], "caution": "Some of these results are doubtful; see the notes after them.", "values": {"sites": {"Mg1": {"Vzz_1e21_V_per_m2": 0.37, "asymmetry": 0.6, "isotope": "25Mg", "quadrupole_coupling_size_MHz": 1.79, "highest_NQR_line_MHz": 0.507}, "Mg2": {"Vzz_1e21_V_per_m2": -0.19, "asymmetry": 0.44, "isotope": "25Mg", "quadrupole_coupling_size_MHz": 0.904, "highest_NQR_line_MHz": 0.262}, "Mg3": {"Vzz_1e21_V_per_m2": 0.07, "asymmetry": 0.59, "isotope": "25Mg", "quadrupole_coupling_size_MHz": 0.317, "highest_NQR_line_MHz": 0.09}, "Hf": {"Vzz_1e21_V_per_m2": -1.12, "asymmetry": 0.25, "isotope": "177Hf", "quadrupole_coupling_size_MHz": 91.3, "highest_NQR_line_MHz": 19.4}, "Ir1": {"Vzz_1e21_V_per_m2": -4.6, "asymmetry": 0.64, "Vzz_axis": "along b", "isotope": "191Ir", "quadrupole_coupling_size_MHz": 90.7, "highest_NQR_line_MHz": 48.4}, "Ir2": {"Vzz_1e21_V_per_m2": 5.13, "asymmetry": 0.33, "Vzz_axis": "towards a neighbouring Mg", "isotope": "191Ir", "quadrupole_coupling_size_MHz": 101, "highest_NQR_line_MHz": 51.5}}}, "structure": {"cell": {"a": 4.415, "b": 13.204, "c": 6.239}, "sites": [["Mg", "2a", 0, 0, 0], ["Mg", "4i", 0, 0.3339, 0], ["Mg", "4j", 0, 0.3311, 0.5], ["Hf", "2d", 0, 0, 0.5], ["Ir", "4l", 0, 0.5, 0.2473], ["Ir", "8n", 0, 0.1673, 0.2478]], "relaxed_in": "r²SCAN", "starting_structure": "a calculated one from the Alexandria database"}, "ground_state": {"method": "r²SCAN", "program": "dft", "energy_above_hull_meV_per_atom": 34, "magnetic_order": "none"}, "notes_on_the_results": {"notes": ["At Ir1, a coarser mesh of k-points changes the gradient by 22%.", "At Ir2, a coarser mesh of k-points changes the gradient by 23%.", "By Löwdin's projections in the DFT code, Ir1's d orbitals hold 8.41 electrons, and dxy + dx²−y² − (dxz + dyz)/2 − dz² is −0.10, with z along the axis of Vzz; Ir2's d orbitals hold 8.48 electrons, and dxy + dx²−y² − (dxz + dyz)/2 − dz² is +0.08, with z along the axis of Vzz. These counts move charge from anions to cations, so they compare only between sites with like neighbours, and to about 0.03 electron. A positive imbalance makes Vzz more positive, but uneven p orbitals, which aren't counted, often outweigh it.", "The gradient at Ir1 and Ir2 is less sure than the known error says.", "At Mg1, Mg2, Mg3 and Hf, a coarser mesh of k-points may change the gradient by up to a quarter, or by 0.04 × 10²¹ V/m² where it is small."]}, "run_times": {"this_property": ["r²SCAN single point with electric field gradients (12 atoms, 1,050 k-points): 91 s on 4 vCPUs (Intel Xeon).", "r²SCAN single point with electric field gradients on a coarser k-mesh as a check (12 atoms, 480 k-points): 66 s on 4 vCPUs (Intel Xeon).", "r²SCAN single point (12 atoms, 480 k-points): 46 s on 4 vCPUs (AMD EPYC).", "Together these used 14 vCPU-minutes."]}}